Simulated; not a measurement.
{"formula": "Ag3ThBr2Cl6", "space_group": "C2/m", "property": "plasma frequency and Fermi velocity", "method": {"name": "r²SCAN+rVV10", "program": "The DFT code and BoltzTraP2 26.3.1", "known_error": "In our tests on 28 metals, its plasma frequencies missed the measured ones by 13% in the median and were mostly too high, most of all in the magnets Fe and FeSn, at 1.7 and 2.6 times the measured."}, "notes": ["BoltzTraP2 interpolated the bands from 205 irreducible k-points. The sums over the Fermi surface are at 300 K, without spin–orbit coupling. The plasma frequency is Drude's, unscreened. All electrons are taken to have one mean free path λ, which isn't calculated. Correlations that make electrons heavier are left out."], "caution": "The crystal's structure or ground state is in some doubt; see the notes after the results.", "structure": {"cell": {"a": 13.405, "b": 7.758, "c": 6.116, "beta": 93.64}, "sites": [["Ag", "2a", 0, 0, 0], ["Ag", "4f", 0.25, 0.25, 0.5], ["Th", "2d", 0, 0.5, 0.5], ["Br", "4i", 0.1685, 0, 0.2477], ["Cl", "4i", 0.3465, 0, 0.7618], ["Cl", "8j", 0.0873, 0.2484, 0.752]], "relaxed_in": "r²SCAN+rVV10", "starting_structure": "a calculated one from the Alexandria database"}, "values": {"plasma_frequency_eV": 1.27, "rms_fermi_velocity_1e5_m_per_s": 1.68, "resistivity_times_mean_free_path_1e-16_ohm_m2": 55.6, "lowest_plasma_frequency_eV": 1.05, "highest_plasma_frequency_eV": 1.52, "resistivity_times_mean_free_path_along_best_axis_1e-16_ohm_m2": 41.0, "resistivity_times_mean_free_path_along_worst_axis_1e-16_ohm_m2": 72.7}, "ground_state": {"method": "r²SCAN+rVV10", "program": "dft", "energy_above_hull_meV_per_atom": 66, "magnetic_order": "none", "kind_of_order_is_decided_in_this_method": false}, "notes_on_the_results": {"notes": ["The plasma frequency is 1.52 eV at 12° from [101], 1.18 at 29° from [10−1] and 1.05 along b, with a root mean square of 1.27. On their own k-mesh, these sums have 0.58 states per eV and atom at the Fermi level.", "The resistivity times λ is 41.0 × 10⁻¹⁶ Ω m² at 22° from [101], 63.3 at 19° from [10−1] and 72.7 along b, with a harmonic mean of 55.6.", "The remaining notes are on the crystal's structure and ground state.", "The magnetic order is undecided, since the lowest states are too close to rank with confidence.", "The ground state's Fermi level lies about 0.3 eV below a gap of about 2.8 eV, with 1 hole between them for every 12 atoms.", "By the formula's charges, there are holes on its Ag or its anions, which r²SCAN+rVV10 may spread too far. So the real crystal may have moments or a gap, as most other salts with such holes do in our calculations."]}, "run_times": {"this_property": ["r²SCAN+rVV10 single point with band energies, 3 runs (12 atoms, 150 k-points): from 24 s (bands at 72 k-points) to 40 s (bands at 320 k-points) on 16 vCPUs (Intel Xeon), summing to 99 s.", "BoltzTraP2, band interpolation and Boltzmann transport, 2 runs (12 atoms, 3 bands): 3 s (72 irreducible k-points) and 3 s (205 irreducible k-points) on 4 vCPUs (AMD EPYC).", "Together these used 27 vCPU-minutes."]}}